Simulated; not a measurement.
{"formula": "Mn2HfTe4", "space_group": "C2/m", "property": "magnetic ordering temperature, exchange couplings and magnons", "method": {"name": "r²SCAN linear response, with a classical Monte Carlo", "program": "The DFT code and UppASD 6.0.2"}, "notes": ["The spins are turned slightly, with all the electrons free to relax, and the energy is mapped on E = −Σ J e·e over pairs of unit vectors, so a positive J favours parallel spins.", "The magnons are from linear spin-wave theory without anisotropy.", "The Curie–Weiss temperature is much rougher than an ordering temperature, and can have the wrong sign where couplings compete.", "A coupling's neighbours are the number of such pairs that an atom of its first site has, on average.", "With the same couplings, quantum spins S would have mean-field and Curie–Weiss temperatures (S + 1)/S times as large as these classical ones.", "The values leave out spin–orbit coupling.", "The remaining notes are on the crystal's structure and ground state.", "r²SCAN+rVV10 can choose the wrong magnetic order, or give one to a crystal that really has none."], "caution": "Some of these results are doubtful; see the notes after them.", "values": {"neel_temperature_K": 137, "mean_field_temperature_K": 243, "curie_weiss_temperature_K": -369, "model_keeps_the_order": true, "magnon_bandwidth_meV": 27, "fastest_magnon_speed_km_per_s": 15, "slowest_magnon_speed_km_per_s": 5.5, "mean_spins_with_what_they_induce_μB": {"Mn": 4.82}, "chief_couplings": [{"pair": "Mn–Mn", "distance_Å": 3.56, "neighbours": 2, "spins": "opposed", "J_meV": -24.6}, {"pair": "Mn–Mn", "distance_Å": 4.04, "neighbours": 2, "spins": "parallel", "J_meV": -3.1}, {"pair": "Mn–Mn", "distance_Å": 4.72, "neighbours": 2, "spins": "opposed", "J_meV": -5.6}, {"pair": "Mn–Mn", "distance_Å": 6.74, "neighbours": 2, "spins": "opposed", "J_meV": -1.7}, {"pair": "Mn–Mn", "distance_Å": 7.77, "neighbours": 4, "spins": "parallel", "J_meV": -1.6}, {"pair": "Mn–Mn", "distance_Å": 7.9, "neighbours": 2, "spins": "opposed", "J_meV": -3.5}, {"pair": "Mn–Mn", "distance_Å": 9.65, "neighbours": 4, "spins": "parallel", "J_meV": -1.8}]}, "structure": {"cell": {"a": 14.622, "b": 4.045, "c": 7.173, "beta": 117.59}, "sites": [["Mn", "4i", 0.2598, 0, 0.3059], ["Hf", "2a", 0, 0, 0], ["Te", "4i", 0.1124, 0, 0.4475], ["Te", "4i", 0.3654, 0, 0.0301]], "relaxed_in": "r²SCAN+rVV10", "starting_structure": "a calculated one from the Alexandria database"}, "ground_state": {"method": "r²SCAN+rVV10", "program": "dft", "energy_above_hull_meV_per_atom": 57, "magnetic_order": "antiferromagnetic"}, "notes_on_the_results": {"notes": ["In this calculation it is an insulator, with a gap of 0.16 eV. That is judged on a k-mesh, between whose points so narrow a gap may close.", "All of one atom's couplings add up to: Mn +62.7 meV. In such a sum each counts as positive where it favours this order. The model fades them out between 7 and 14 Å, and each sum is of the faded ones, though the chief couplings are given whole. In the model, parallel spins lie 79 meV per spin above this order, with the structure held.", "In the model this order is stable against every small turn, so no spiral, canting or other order lies lower.", "The response is on a k-mesh of 144 points, with a smearing of 0.05 eV. The DFT code warned that this smearing is too wide for a gap on that mesh, so the couplings may be far from those at 0 K.", "For Cr, Mn, Fe and Ni, r²SCAN's couplings are usually too strong (judging by Alaei et al., arXiv:2504.15764). Classical spins order too low, which partly hides that in the temperature.", "The remaining notes are on the crystal's structure and ground state.", "Calculated moments can open a gap as narrow as this crystal's in one that is really a metal, as r²SCAN's do in TaSe₂, though a real gap may also be wider."]}, "run_times": {"this_property": ["r²SCAN single point (7 atoms, 96 k-points, spin-polarised, light settings): 22 s on 4 vCPUs (AMD EPYC).", "r²SCAN single point with exchange couplings (7 atoms, 144 k-points, spin-polarised): 25 min on 16 vCPUs (Intel Xeon).", "UppASD, classical Heisenberg Monte Carlo temperature scan with the model's ground state and spin waves (2 spins and 118 couplings per cell, supercells of some thousands of spins): 1.8 min on 2 vCPUs (AMD EPYC).", "Together these used 6.8 vCPU-hours."]}}